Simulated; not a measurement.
{"formula": "Ra2MnPaO6", "space_group": "I4/mmm", "property": "effective masses", "method": {"name": "r²SCAN+U without spin–orbit coupling or phonons, as the bare bands' conductivity masses, averaged over each edge's carriers at 300 K", "program": "The DFT code and BoltzTraP2 26.3.1", "known_error": "We have no test on magnets or on f bands, whose masses depend strongly on the functional and the U."}, "notes": ["A carrier's mass is the harmonic mean over directions.", "The distance to the next band is the least at one k-point, among the states within 0.1 eV of the edge.", "The masses are averaged over magnetic domains.", "The moments are held in their order, which a real crystal may have lost at 300 K. Another order, even of nearly the same energy, can halve or double a heavy mass.", "Values are capped at 50 mₑ. A heavier mass is only rough, and the interpolation's noise can make it far too light.", "These masses can depend strongly on the U, and with the same U two codes differed by a quarter in one of our tests. Real carriers in such a crystal may hop as small polarons, which are left out.", "In reality an actinide's 5f bands are much changed by spin–orbit coupling and by correlation, which are left out, so the figures for any edge that is made of them are only a rough guide.", "The remaining notes are on the crystal's structure and ground state.", "Nearly all the compounds of Ra from which the hull is built are copies of like elements' compounds, so a missing competing phase is likelier than usual.", "Few compounds of Pa have been made, so a missing competing phase is likelier than usual.", "In our tests on oxides, the gap in r²SCAN with a U missed measured ones by 0.5 eV on average, and was about as often too wide as too narrow.", "r²SCAN+U can choose the wrong magnetic order, or give one to a crystal that really has none.", "With a U, an order of the d orbitals can distort a crystal far more than it really does."], "caution": "Some of these results are doubtful; see the notes after them.", "values": {"electron_mass_mₑ": 1.5, "electron_masses_by_direction_mₑ": {"in the ab plane": 1.0, "along c": "over 50"}, "electron_density_of_states_mass_mₑ": 4.0, "effective_density_of_conduction_states_at_300_K_per_cm3": 2e+20, "distance_to_the_next_conduction_band_of_its_spin_eV": 1.07, "hole_mass_mₑ": 1.2, "hole_masses_by_direction_mₑ": {"in the ab plane": 4.1, "along c": 0.52}, "hole_density_of_states_mass_mₑ": 3.2, "effective_density_of_valence_states_at_300_K_per_cm3": 1.4e+20, "distance_to_the_next_valence_band_of_its_spin_eV": 0.89}, "structure": {"cell": {"a": 5.898, "c": 8.987}, "sites": [["Ra", "4d", 0, 0.5, 0.25], ["Mn", "2a", 0, 0, 0], ["Pa", "2b", 0, 0, 0.5], ["O", "4e", 0, 0, 0.2661], ["O", "8h", 0.2343, 0.2343, 0]], "relaxed_in": "r²SCAN+U (U = 1.7 eV on Mn)", "starting_structure": "a guess, made by putting other elements into another crystal's structure, with its cell estimated from like compounds, by learned potentials and a fit to DFT's volumes"}, "ground_state": {"method": "r²SCAN+U", "program": "dft", "energy_above_hull_meV_per_atom": 0, "magnetic_order": "antiferromagnetic"}, "notes_on_the_results": {"notes": ["Electrons: 1.02 mₑ in the ab plane and 600 along c, with a harmonic mean of 1.53. Their density-of-states mass, with all bands and valleys, is 3.97 mₑ. At the edge's own wavevector, the next band of its spin lies 1.16 eV higher. Among the states within 0.1 eV of the edge, that vertical distance falls to about 1.07 eV.", "The gap of these bands, 1.64 eV, is well under HSE06's, 3.08, but HSE06 can overstate the gaps of such compounds, so either may be the nearer.", "The magnetic cell is twice as large as the crystal's primitive cell. That folds the bands, so the next band can be the same one, brought from another wavevector.", "The remaining notes are on the crystal's structure and ground state.", "The crystal's relaxation began in space group Fm-3m with 10 atoms in the primitive cell, and didn't keep that symmetry.", "In rougher runs, whose k-points may differ, another magnetic order lies only 1.0 meV per Mn above the one that is given, and has a gap in r²SCAN+U that is about 0.3 eV wider."]}, "run_times": {"this_property": ["r²SCAN+U single point with band energies, 5 runs (20 atoms, 216 k-points, spin-polarised): from 30 s (bands at 42 k-points) to 5.2 min (bands at 320 k-points) on 16 vCPUs, summing to 15 min.", "BoltzTraP2, band interpolation and Boltzmann transport (20 atoms, 4 bands, 517 irreducible k-points): 3 s on 4 vCPUs (AMD EPYC).", "Together these used 4.0 vCPU-hours."]}}